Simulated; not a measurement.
{"formula": "Ba4Lu6O13", "space_group": "Iba2", "property": "piezoelectric response", "method": {"name": "r²SCAN, from the Berry phases and stresses of strained cells, the Born charges and the vibrations at Γ, at 0 K", "program": "dft", "known_error": "In our tests of r²SCAN on three crystals like wurtzite, d₃₃ was 2 to 20% from the measured one, and a soft crystal's coefficients, or those whose electrons' and atoms' parts largely cancel, can be much further off."}, "notes": ["The coefficients are the independent ones of one domain, in Voigt's notation, with x along a and y in the plane of a and b. e is for a held strain, and d for a free crystal. Both change sign in the inverted crystal.", "The remaining notes are on the crystal's structure and ground state.", "The gap in r²SCAN is typically 20 to 30% too narrow, by our tests."], "structure": {"cell": {"a": 12.184, "b": 20.907, "c": 5.982}, "sites": [["Ba", "8c", 0.1202, 0.3337, 0], ["Ba", "8c", 0.1423, 0.1584, 0.0056], ["Lu", "8c", 0.1036, 0.4502, 0.5117], ["Lu", "8c", 0.1233, 0.2419, 0.5012], ["Lu", "8c", 0.129, 0.0351, 0.5758], ["O", "4a", 0, 0, 0.3146], ["O", "8c", 0.0037, 0.2351, 0.7591], ["O", "8c", 0.0671, 0.4507, 0.8644], ["O", "8c", 0.1162, 0.3512, 0.4814], ["O", "8c", 0.1442, 0.1307, 0.5038], ["O", "8c", 0.2267, 0.0315, 0.8869], ["O", "8c", 0.2495, 0.2534, 0.7513]], "relaxed_in": "r²SCAN", "starting_structure": "a calculated one from the Materials Project"}, "values": {"largest_longitudinal_e_C_per_m2": 0.4, "largest_longitudinal_d_pC_per_N": 2.2, "largest_shear_d_pC_per_N": 3.3, "size_of_hydrostatic_d_pC_per_N": 3.5, "largest_longitudinal_g_mV_m_per_N": 15.8, "largest_thickness_coupling_k2_percent": 0.6, "largest_shear_thickness_coupling_k2_percent": 0.3, "largest_clamped_film_e31f_C_per_m2": 0.48, "largest_harvesting_figure_GPa": 1.4, "e_C_per_m2": {"e15": -0.15, "e24": -0.12, "e31": -0.24, "e32": -0.59, "e33": -0.3}, "d_pC_per_N": {"d15": -2.8, "d24": -2.4, "d31": 0.1, "d32": -3.1, "d33": -0.4}, "elastic_constants_GPa": {"C11": 195, "C12": 71.3, "C13": 59.1, "C22": 181, "C23": 69.1, "C33": 190, "C44": 50.6, "C55": 54.8, "C66": 56.4}}, "ground_state": {"method": "r²SCAN", "program": "dft", "energy_above_hull_meV_per_atom": 64, "magnetic_order": "none"}, "notes_on_the_results": {"notes": ["The longitudinal e is largest in size along (x, y, z) = (0.00, 0.69, 0.72), at −0.40 C/m². Of that, +0.12 comes from the electrons with the atoms held, and −0.52 from the atoms' shifts.", "A plate's most nearly longitudinal thickness vibration has a coupling k² of up to 0.6%, with the plate's normal along (x, y, z) = (0.00, 0.74, 0.67). Along it, the static permittivity with the cell held is 16.2, and the stiffness against stretching is 177 GPa. A shear thickness vibration's k² is up to 0.3%, with the normal along (x, y, z) = (0.00, 0.50, 0.86). Its motion is along (x, y, z) = (0.00, 0.88, −0.47), with an e of 0.16 C/m² in size and a stiffness at zero field of 56.1 GPa. The static permittivity along that normal is 17.6.", "In a film that its substrate holds in the plane, the transverse coefficient e₃₁,f, which is the charge on its faces for a stretch in the plane, is up to 0.48 C/m² in size, with the film's normal along c. With that normal, e₃₁,f is −0.48 C/m² for a stretch along (x, y, z) = (0.00, 1.00, 0.00), against −0.14 for one across that. Of the −0.48, +0.30 comes from the electrons with the atoms held, and −0.78 from the atoms' shifts. The harvesting figure e₃₁,f²/ε is up to 1.4 GPa, with the normal along c, where the film's relative permittivity is 18.8.", "In size, the largest longitudinal d is 2.2 pC/N, along (x, y, z) = (0.00, 0.80, 0.60). The largest voltage coefficient g of a plate with electrodes on its faces, which is d over the free crystal's permittivity, both along its normal, is 15.8 mV m/N, along (x, y, z) = (0.00, 0.83, 0.56). The largest shear coefficient of any cut is 3.3 pC/N in size, with the field along (x, y, z) = (0.44, 0.00, 0.90), and the shear in the plane normal to the field. The hydrostatic coefficient, which is the polarisation that an equal pressure on all sides gives, is 3.5 pC/N in size. For a field along the polar axis, in whichever sense gives the larger result, the least of the three principal strain coefficients is −0.1 pC/N. That is no further from zero than its error of 0.8 pC/N, so its sign isn't settled.", "The remaining notes are on the crystal's structure and ground state.", "The crystal's relaxation began in space group P1 with 46 atoms in the primitive cell, and ended within 0.03 Å of the higher symmetry of space group Iba2."]}, "run_times": {"this_property": ["r²SCAN DFPT Γ-point phonons, permittivity and Born charges with their ground state (46 atoms, 24 k-points, further k-points of its own for the field's response): 41 min on 16 vCPUs (AMD EPYC).", "r²SCAN single point with Berry-phase polarisation, 7 runs (46 atoms, 20 k-points): 60 s to 1.7 min each on 4 vCPUs, summing to 10 min.", "r²SCAN single point with Berry-phase polarisation, 6 runs (46 atoms, 20 k-points): 23 to 57 s each on 16 vCPUs, summing to 3.9 min.", "Together these used 13 vCPU-hours."]}}